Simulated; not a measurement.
{"formula": "La2RuAuIn", "space_group": "P2_1/m", "property": "plasma frequency and Fermi velocity", "method": {"name": "r²SCAN", "program": "The DFT code and BoltzTraP2 26.3.1", "known_error": "In our tests on 28 metals, its plasma frequencies missed the measured ones by 13% in the median and were mostly too high, most of all in the magnets Fe and FeSn, at 1.7 and 2.6 times the measured."}, "notes": ["BoltzTraP2 interpolated the bands from 1650 irreducible k-points. The sums over the Fermi surface are at 300 K, without spin–orbit coupling. The plasma frequency is Drude's, unscreened. All electrons are taken to have one mean free path λ, which isn't calculated. Correlations that make electrons heavier are left out."], "structure": {"cell": {"a": 7.962, "b": 4.134, "c": 8.288, "beta": 109.49}, "sites": [["La", "2e", 0.0385, 0.25, 0.2382], ["La", "2e", 0.6472, 0.25, 0.3801], ["Ru", "2e", 0.1119, 0.25, 0.63], ["Au", "2e", 0.6709, 0.25, 0.7917], ["In", "2e", 0.3369, 0.25, 0.958]], "relaxed_in": "r²SCAN", "starting_structure": "a calculated one from the Alexandria database"}, "values": {"plasma_frequency_eV": 2.64, "rms_fermi_velocity_1e5_m_per_s": 3.59, "resistivity_times_mean_free_path_1e-16_ohm_m2": 27.3, "lowest_plasma_frequency_eV": 2.47, "highest_plasma_frequency_eV": 2.78, "resistivity_times_mean_free_path_along_best_axis_1e-16_ohm_m2": 25.9, "resistivity_times_mean_free_path_along_worst_axis_1e-16_ohm_m2": 30.1}, "ground_state": {"method": "r²SCAN", "program": "dft", "energy_above_hull_meV_per_atom": 41, "magnetic_order": "none"}, "notes_on_the_results": {"notes": ["The plasma frequency is 2.78 eV along b, 2.65 at 14° from a and 2.47 at 14° from the normal to the ab plane, with a root mean square of 2.64. On their own k-mesh, these sums have 0.53 states per eV and atom at the Fermi level.", "The resistivity times λ is 25.9 × 10⁻¹⁶ Ω m² at 15° from a, 26.2 along b and 30.1 at 15° from the normal to the ab plane, with a harmonic mean of 27.3."]}, "run_times": {"this_property": ["r²SCAN single point with band energies, 8 runs (10 atoms, 180 k-points): from 12 s (bands at 90 k-points) to 41 s (bands at 320 k-points) on 16 vCPUs (AMD EPYC), summing to 4.2 min.", "BoltzTraP2, band interpolation and Boltzmann transport, 4 runs (10 atoms, 7 bands): from 2 s (90 irreducible k-points) to 13 s (1,650 irreducible k-points) on 4 vCPUs (Intel Xeon), summing to 21 s.", "Together these used 69 vCPU-minutes."]}}